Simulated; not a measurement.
{"fragment": "cyclo[C(CHC)CHCHCHCH]", "formula": "C7H5", "face": "Ni₂Al₃(10-11)", "about": "Part of a network of reactions for the thermal atomic layer deposition of Ni2Al3 on itself. The slab was cut from the crystal at rev-vdW-DF2's lattice (a = 4.023, c = 4.895 Å), and is 8.5 Å thick, with its lowest 56% of atoms held and Al outermost. In rev-vdW-DF2 it had the lowest surface energy of 27 endings of 9 low-index faces that aren't polar, each in its smallest cell, at chemical potentials midway between those of the film's equilibria with its two neighbouring solids. In rev-vdW-DF2's tests of this slab with Cl, CO and an adatom, a finer k-mesh than the energies' moved an energy of adsorption by up to 0.01 eV (0.9%), a wider cell (where the site was the same) by 0.01 eV (0.9%), and more held layers by 0.04 eV (2.9%), where the percentages are of those energies' mean size.", "method": "Plane-wave PAW DFT. rev-vdW-DF2 made the structures and vibrations, from starts that learned potentials proposed, and r²SCAN+rVV10, optB88-vdW and RPBE are single points on those structures. optB88-vdW is close kin to rev-vdW-DF2, so their agreement shows little, and RPBE has no dispersion, so it binds large fragments too weakly. A star marks what is adsorbed. Each fragment is alone in its cell on a clean face, where a film that grows is crowded and rough. Energies are electronic, with no zero-point energy unless they say so. The slab is Al60Ni30, with its lowest 50 atoms held, in a cell of 1.21 nm² by 25 Å, with a dipole correction. Its k-mesh is 2×2 shifted for structures and 3×3 for energies, which are extrapolated from a Gaussian smearing of 0.2 eV. Each energy had a search for lower electronic states. rev-vdW-DF2's also tested for a magnet, and the other methods have spin only where it found one. Free molecules and solids were relaxed in rev-vdW-DF2 too, in cells and meshes of their own, and each method has one cutoff for them and the slab. Atoms count as bonded within 1.22 times the sum of their covalent radii plus 0.1 Å, and hollows of different stacking aren't told apart. Wavenumbers are with the slab held still, so by the reduced mass the stretch of a bond to one of its atoms is too low, by up to about half where that atom is much the lighter.", "search": "The learned potential PET-MAD relaxed 112 starts, which were made by docking it at random sites. It then tried 96 changes to the lowest. Another learned potential relaxed 144 more starts. DFT relaxed 2 of the proposed structures.", "known_errors": ["Against 9 binding energies of H, O and small molecules on Ru, Rh and Ir, derived from measurements, the mean absolute error was 0.33 eV (29% of the mean size) in rev-vdW-DF2, 0.49 (43%) in r²SCAN+rVV10, 0.33 (29%) in optB88-vdW and 0.29 (25%) in RPBE. In rev-vdW-DF2, all of them were too strong. RPBE's error is mostly that of NH₃ and two alkanes, which it binds too weakly or not at all. In rev-vdW-DF2, 7 differences between them of over 0.2 eV (0.61 on average) were 25% off, and 100% had the right sign. So rev-vdW-DF2 missed our pass mark (0.2 eV and 25%, with differences under 50% off and 85% right in sign). Trends between faces are barely tested. No measured case had a halogen, a precursor or a large ligand, or was on Mo or a compound.", "A random 75 early fragments were searched again, about three times as hard and from another seed. In rev-vdW-DF2 that found a state over 0.1 eV lower (3% of a mean formation energy) in 6 of them, by at most 0.8 eV. The larger ones among them had had about 50 to 65 starts on PET-MAD, where later ones have 112."], "first_starts_that_became_something_else_on_PET-MAD": {"cyclo[C(CHC)CHCCHCH]* + H*": 3, "cyclo[C(CHC)CCHCHCH]* + H*": 2, "cyclo[C(CC)CHCHCHCH]* + H*": 1, "[C]1[CH][C]12[CH][CH][CH][CH]2*": 1, "others": 1}, "formation_energy_eV": {"reaction": "7 CH4(g) → cyclo[C(CHC)CHCHCHCH]* + 11.5 H2(g)", "rev-vdW-DF2": 6.7, "r²SCAN+rVV10": 7.64, "optB88-vdW": 6.59, "RPBE": 8.71, "range": "2.12 eV, 29% of their mean size (1.05 eV without RPBE)", "signs": "agree"}, "in_rev-vdW-DF2": {"bonded": "C to 4 Al; C to 1 Al (×3)", "bonds_to_the_slab_Å": {"C1–Al(s)": [2.0, 2.08, 2.15, 2.23], "C2–Al(s)": [2.22], "C5–Al(s)": [2.11], "C7–Al(s)": [2.14]}, "own_bonds_Å": {"C1–C2": 1.48, "C2–C4": 1.42, "C4–C5": 1.46, "C5–C7": 1.5, "C7–C9": 1.45, "C4–C11": 1.44, "C9–C11": 1.39}, "bader_charge_e": -3.32, "bader_charges_e": {"C1": -2.01, "C2": -0.29, "C4": -0.03, "C5": -0.51, "C7": -0.47, "C9": -0.07, "C11": -0.09}, "work_function_eV": {"clean": 3.87, "with_it": 3.79}, "largest_move_of_a_slab_atom_Å": 0.27, "poses_and_their_eV_above_it_on_the_structures_mesh": [["C to 4 Al; C to 1 Al (×3)", 0.0], ["C to 4 Al; C to 1 Al (×3)", 0.24]], "structure_Å": "C1 0.00 0.00 0.93; C2 -0.80 0.65 1.99; H3 -1.64 0.14 2.47; C4 -0.49 1.97 2.42; C5 0.78 2.60 2.07; H6 1.69 2.16 2.52; C7 0.57 4.09 2.23; H8 1.36 4.71 2.65; C9 -0.77 4.22 2.76; H10 -1.24 5.18 3.01; C11 -1.40 2.99 2.86; H12 -2.43 2.81 3.16; Al(s) -1.57 1.10 -0.05; Al(s) 1.71 -0.84 0.11; Al(s) 1.06 1.79 0.14; Al(s) -0.86 -1.51 -0.04; Al(s) 0.47 4.67 0.18"}, "run_times": ["a search for a fragment's poses with the learned potential PET-MAD (102 atoms): 750 s on 16 vCPUs (Intel Xeon).", "relaxations with a learned potential, and not DFT (102 atoms): 26 s on one shared H100.", "rev-vdW-DF2 relaxation of a slab, 3 runs (90 to 102 atoms): 31 to 240 s each on 16 vCPUs (AMD EPYC, Intel Xeon).", "rev-vdW-DF2 single point on a slab, with a search for lower electronic states, 3 runs (90 to 102 atoms): 43 to 650 s each on 16 vCPUs (Intel Xeon).", "r²SCAN+rVV10 single point on a slab, with a search for lower electronic states, 2 runs (90 to 102 atoms): 135 to 237 s each on 16 vCPUs (AMD EPYC, Intel Xeon).", "optB88-vdW single point on a slab, with a search for lower electronic states, 2 runs (90 to 102 atoms): 32 to 203 s each on 16 vCPUs (AMD EPYC, Intel Xeon).", "RPBE single point on a slab, with a search for lower electronic states, 2 runs (90 to 102 atoms): 42 to 48 s each on 16 vCPUs (AMD EPYC, Intel Xeon).", "rev-vdW-DF2 force constants of an adsorbate by finite differences in the DFT code, 2 runs (102 atoms): 521 to 826 s each on 16 vCPUs (AMD EPYC)."]}